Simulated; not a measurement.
{"formula": "BaZn(SO4)2", "space_group": "P-3", "property": "elastic stiffness", "method": {"name": "r²SCAN, from the stresses under strains of about 1% with the atoms relaxed, at 0 K", "program": "dft", "known_error": "In our tests of r²SCAN on semiconductors and insulators without moments, the bulk modulus was typically 6% from the measured one (167 crystals), and the shear modulus 4%, mostly too high (57)."}, "notes": ["The constants are the independent ones, in Voigt's notation, with x along a and y in the plane of a and b.", "The first three moduli are a polycrystal's, as Hill's means of Reuss's and Voigt's bounds, and they give the sound speeds and the Debye temperature. The hydrostatic bulk modulus is a single crystal's, in the limit of zero pressure. The minimum conductivity is Cahill's estimate of what vibrations alone would carry in the same solid fully disordered, at high temperature, and isn't the crystal's.", "An elastically stable crystal can still have unstable vibrations.", "The remaining notes are on the crystal's structure and ground state.", "The gap in r²SCAN is typically 20 to 30% too narrow, by our tests."], "structure": {"cell": {"a": 4.948, "c": 7.542}, "sites": [["Ba", "1a", 0, 0, 0], ["Zn", "1b", 0, 0, 0.5], ["S", "2d", "1/3", "2/3", 0.2684], ["O", "2d", "1/3", "2/3", 0.0711], ["O", "6g", 0.0791, 0.3592, 0.3278]], "relaxed_in": "r²SCAN", "starting_structure": "a calculated one from the Alexandria database"}, "values": {"bulk_modulus_GPa": 46.1, "shear_modulus_GPa": 32.0, "young_modulus_GPa": 77.9, "poisson_ratio": 0.22, "elastically_stable": true, "elastic_constants_GPa": {"C11": 88.9, "C12": 14.0, "C13": 31.8, "C33": 83.5, "C44": 31.8, "C14": -1.2, "C15": -0.6}, "density_g_per_cm3": 4.1, "hydrostatic_bulk_modulus_GPa": 46.0, "bulk_modulus_bounds_GPa": [46.0, 46.3], "shear_modulus_bounds_GPa": [31.5, 32.5], "universal_anisotropy_index": 0.16, "bulk_over_shear_modulus": 1.44, "young_moduli_along_x_y_z_GPa": [76.7, 76.7, 63.8], "linear_compressibilities_along_x_y_z_per_TPa": [7.87, 7.87, 5.98], "longitudinal_sound_speed_km_per_s": 4.65, "transverse_sound_speed_km_per_s": 2.79, "mean_sound_speed_km_per_s": 3.09, "debye_temperature_K": 388, "minimum_lattice_thermal_conductivity_W_per_m_K": 1.0}, "ground_state": {"method": "r²SCAN", "program": "dft", "energy_above_hull_meV_per_atom": 9, "magnetic_order": "none"}, "run_times": {"this_property": ["r²SCAN relaxation in a fixed cell for the elastic constants, 5 runs (12 atoms, 150 k-points): from 6 s (1 step) to 17 s (5 steps) on 16 vCPUs (AMD EPYC), summing to 69 s."]}}